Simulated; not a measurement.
{"formula": "K3Sb(NO3)3F3", "space_group": "Cmc2_1", "property": "Bader charges", "method": {"name": "r²SCAN, with Bader's analysis of the density", "program": "our DFT code", "known_error": "In our tests on over 100 crystals, our DFT code's and VASP's mean charges of an element differed by 0.01 e in the median, and by about 0.3 e at most, in perchlorates, where our DFT code's match a calculation with all the electrons."}, "notes": ["A Bader charge is not an oxidation state: in a salt it's usually smaller, and in an alloy it also counts how the atoms share the space.", "Our own script averages the atoms' charges, and gives any maximum of the density on a bond between two like atoms of a non-metal or metalloid to those atoms.", "The values leave out spin–orbit coupling.", "The remaining notes are on the crystal's structure and ground state.", "The gap in r²SCAN is typically 20 to 30% too narrow, by our tests."], "structure": {"cell": {"a": 11.363, "b": 13.875, "c": 7.232}, "sites": [["K", "4a", 0, 0.0998, 0], ["K", "8b", 0.2074, 0.323, 0.2771], ["Sb", "4a", 0, 0.3658, 0.8442], ["N", "4a", 0, 0.2008, 0.4794], ["N", "8b", 0.2375, 0.0533, 0.2589], ["O", "4a", 0, 0.2188, 0.3091], ["O", "8b", 0.0955, 0.1935, 0.5641], ["O", "8b", 0.1493, 0.0003, 0.2518], ["O", "8b", 0.18, 0.4686, 0.8707], ["O", "8b", 0.2465, 0.1258, 0.1593], ["F", "4a", 0, 0.4214, 0.0904], ["F", "8b", 0.1148, 0.2724, 0.9477]], "relaxed_in": "r²SCAN", "starting_structure": "a calculated one from the Materials Project"}, "values": {"mean_charges_e": {"K": 0.91, "Sb": 2.17, "N": 0.89, "O": -0.59, "F": -0.76}, "mean_basin_volumes_Å3": {"K": 19.2, "Sb": 19.9, "N": 5.9, "O": 15.6, "F": 14.9}}, "ground_state": {"method": "r²SCAN", "program": "our DFT code", "energy_above_hull_meV_per_atom": 52, "magnetic_order": "none"}, "run_times": {"this_property": ["Our DFT code, r²SCAN single point with Bader charges (38 atoms, 105 k-points): 31 s on 16 vCPUs (AMD EPYC)."]}}